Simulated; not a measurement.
{"formula": "KCoOsP2", "space_group": "I-4m2", "property": "optical response and colour of a metal", "method": {"name": "r²SCAN", "program": "dft", "known_error": "In our tests on 21 metals, its reflectance near 633 nm missed the measured one by 4 percentage points in the median, but by 19 to 28 in copper, TiN and AuAl₂, and in an earlier test by 38 in VN."}, "notes": ["The spectrum is that of independent particles, without local fields or spin–orbit coupling. The free electrons' damping isn't calculated, but taken as 0.1 eV. The transitions between bands are smeared by 0.1 eV, and their lifetimes, which would smooth peaks and dips, are left out.", "A reflectance is a flat surface's at normal incidence, and the colour is that of its mirror reflection in daylight. They and ε are means over polarisations. The film is free-standing and has that mean ε, and the sunlight is AM1.5G. The sphere is far smaller than the wavelength, and a value for a range is a mean over photon energy.", "The lowest plasmon is taken as the first energy at which ε₁ rises through zero with an ε₂ under 2, or under 5 if that zero is sharp. The strongest peak of energy loss can lie far higher. Over 8 eV ε₁ often grazes zero, so the plasmon can be many eV wide, and another zero could have counted. Its energy hasn't been tested against measurement."], "values": {"unscreened_plasma_energy_of_free_electrons_eV": 2.77, "least_unscreened_plasma_energy_over_polarisations_eV": 1.17, "polarisation_of_plasmon_and_onset": "across c", "lowest_plasmon_eV": 17.55, "interband_onset_eV": null, "reflectance_percent": {"450 nm": 43, "550 nm": 45, "633 nm": 41, "650 nm": 42}, "permittivity_at_633_nm": {"ε1": 9.1, "ε2": 14}, "interband_ε2": {"0.5 eV": 12, "0.75 eV": 3.7, "1 eV": 4.7, "1.25 eV": 7.9, "1.5 eV": 10, "2 eV": 14, "3 eV": 7.5, "5 eV": 4.3}, "colour_CIELAB": {"L*": 72, "a*": -5, "b*": 2, "C*": 5}, "sunlight_absorbed_by_an_opaque_piece_percent": 60, "daylight_through_a_10_nm_film_percent": 27, "width_of_hyperbolic_range_eV": 0.0, "absorption_of_a_small_sphere_in_water_um2_per_um3": {"400 to 700 nm": 17, "700 to 1350 nm": 3.8}, "mean_interband_ε2_from_800_to_2500_nm": 6.7}, "structure": {"cell": {"a": 3.808, "c": 13.231}, "sites": [["K", "2a", 0, 0, 0], ["Co", "2c", 0, 0.5, 0.25], ["Os", "2d", 0, 0.5, 0.75], ["P", "4e", 0, 0, 0.343]], "relaxed_in": "r²SCAN", "starting_structure": "a calculated one from the Alexandria database"}, "ground_state": {"method": "r²SCAN", "program": "dft", "energy_above_hull_meV_per_atom": 0, "magnetic_order": "none"}, "notes_on_the_results": {"notes": ["The free electrons' plasma energy is 2.77 eV (3.3 across c and 1.2 along c). The plasmon is given for light polarised across c, where the crystal conducts best. That polarisation's ε₁ first rises through zero at 0.76 eV, but with an ε₂ of 7.4 that is too damped to count as a plasmon. The lowest zero that is sharp, or has little loss, is the plasmon at 17.55 eV.", "Up to 8 eV, the mean ε₂ of the transitions between bands has local peaks of 17 at 2.3 eV and 6.9 at 6.7 eV. For light polarised across c, the ε₂ of the transitions between bands is already over 1 at 0.3 eV, the lowest energy that is looked at, so no onset is given. A clear window, in which it stays under 1 just above the plasmon, is looked for only where the plasmon lies under 5 eV.", "At 633 nm, depending on the polarisation, it reflects 44% across c and 36% along c, a contrast of 9 points by the unrounded values.", "Between 0.5 and 5 eV, a small sphere of it in water absorbs with its most prominent peak at 3.09 eV, where its cross-section for each volume is 30 μm² per μm³ and ε is −0.61 + 8.9i for the polarisation that absorbs most. By 5 eV that cross-section has risen further, to 66. The sphere's plasmon needs ε₁ near −3.5 and a small ε₂.", "From 4.03 eV to 5.78 eV, ε₁ is negative for one polarisation and positive for another, and that is the widest of several such stretches. But to count as hyperbolic it has to be larger in size than ε₂ in both, and no such range is 0.05 eV wide. Within that stretch it comes nearest at 5.16 eV, where ε is −2.8 + 4.2i across c and 6.5 + 1.4i along c."]}, "run_times": {"this_property": ["r²SCAN single point with independent-particle optics (5 atoms, 800 k-points, 400-point k-mesh for the optics, 67 bands, k·p interpolation between the k-points): 88 s on 4 vCPUs (Intel Xeon)."]}}